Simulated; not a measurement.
{"material": "P6/mmm SrAg₅(0001) on P6₃/mmc Ta₄AlC₃(0001)", "family": "joints between two conductors", "design": {"substrate": "Ta4AlC3", "film": "SrAg5", "fit": 1}, "method": "One abrupt interface between two stoichiometric slabs in vacuum, at 0 K, with the film strained to the substrate. Indices are on the axes of each space group's standard setting. Each crystal was relaxed beforehand in r²SCAN+rVV10 in VASP. The learned potential PET-MAD ranked its faces and endings, and with D3 chose the arrangement, and but for magnetic metals and some other magnets set the film's thinning and inner displacements and each slab's far face, which DFT holds as they are. r²SCAN+rVV10 in our DFT code (PAW, 480 eV, dipole correction) relaxed up to 6 Å on each side of the interface, and the same atoms of each slab alone, for up to three pairs of endings. The values are those of the pair with the highest work of separation less the cost of its two cuts, which is the potential's less what the bare slabs gain in DFT.", "check_against_measurements": {"summary": "The works were compared with published values for 30 pairs. The 6 pairs of solid elements, whose values rest on estimated surface energies, were 0.27 J/m² off (root mean square), but the 24 of a metal on a carbide, nitride or boride, mostly measured as liquid drops and then raised by 28% (the median by which the solid metals' calculated surface energies exceed their liquids' measured surface tensions), were 1.3 J/m² too high on average, and their differences hardly beat predicting none (1.15 against 1.26 J/m²). The work functions of 41 faces, nearly all of elements, were 0.31 eV off, and 0.11 eV too low on average. Works between other compounds, and the distance, are unchecked. About a fifth of the library was added after this comparison: most of its magnets, ordered alloys and semimetals, every crystal of over 24 atoms, and those with Pr, Nd or a noble gas.", "properties": {"work of separation": {"bar": "missed, with an error in a change of 1.18 J/m², against a bar of 0.45 and 1.44 for predicting no change", "least_change_taken_as_resolved": "1.45 J/m²"}, "contact potential": {"bar": "missed, with an error in a change of 0.41 eV, against a bar of 0.30 and 0.82 for predicting no change", "least_change_taken_as_resolved": "0.45 eV"}}}, "warnings": ["Nothing tests how far the two crystals would react in time, or whether this interface could be grown. Other faces, endings or oxygen contents can give very different values."], "substrate": {"formula": "Ta4AlC3", "space_group": "P6_3/mmc", "lattice_lengths_A": [3.118, 3.118, 24.13], "face": "(0001)", "cells_in_the_ending": 1, "outer_planes_before_relaxing": "Ta, C at 1.2 Å, Ta at 2.5 Å", "on_the_relaxed_bare_face": "each element's outermost atom lies at a depth of 0.0 Å for Ta, 1.2 Å for C and 9.8 Å for Al", "bare_work_function_eV": 4.93}, "film": {"formula": "SrAg5", "space_group": "P6/mmm", "lattice_lengths_A": [5.697, 5.697, 4.548], "face": "(0001)", "cells_in_the_ending": 1, "outer_planes_before_relaxing": "Ag₃, SrAg₂ at 2.3 Å", "on_the_relaxed_bare_face": "each element's outermost atom lies at a depth of 0.0 Å for Ag and 2.1 Å for Sr", "note": "The lattice lengths are the unstrained crystal's, and the bare levels the strained film's.", "bare_work_function_eV": 4.23}, "fit": "4 cells of SrAg₅(0001) on 13 of Ta₄AlC₃(0001), with [2-1-10] along [7-5-20], in 109.5 Å² and 176 atoms; the film is strained by −1.3% and −1.3% in the plane and +1.3% along its normal", "values": {"work_of_separation_J_per_m2": 2.95, "shortest_distance_across_A": 2.81, "contact_potential_eV": -0.7}, "standard_errors": {}, "definitions": {"work_of_separation_J_per_m2": "The energy to part the interface into two relaxed slabs, with the film still strained.", "shortest_distance_across_A": "The shortest distance between an atom of the substrate and one of the film.", "contact_potential_eV": "The film's work function less the substrate's, on the bare faces that join."}, "search": ["the learned potential PET-MAD, with D3's dispersion, relaxed 32 placings of 4 pairs of endings, and has a work of separation of 3.30 J/m² for this one", "Ta₄AlC₃ ends, before relaxing and in one cell of its face, in Ta, C at 1.2 Å, Ta at 2.5 Å", "SrAg₅ ends, before relaxing and in one cell of its face, in Ag₃, SrAg₂ at 2.3 Å"], "other_endings": ["in the same DFT with Ta₄AlC₃ ending in Al, Ta at 2.2 Å, which ranks 0.17 J/m² behind: contact potential −0.19 eV and work of separation 2.80 J/m², with a bare work function of 4.42 eV for Ta₄AlC₃ and Ag–Al nearest across (its joined cell's furthest atom, of Ag, moved 1.28 Å; less sure, for a rearranged joined cell)", "in the same DFT with SrAg₅ ending in SrAg₂, Ag₃ at 2.3 Å, which ranks 0.27 J/m² behind: contact potential −1.19 eV and work of separation 2.68 J/m², with a bare work function of 3.75 eV for SrAg₅ and Ag–Ta nearest across (its joined cell's furthest atom, of Sr, moved 0.56 Å)"], "bonding": "shortest distance across 2.81 Å (Ag–Ta, the film's atom first); contacts within 1.17 times their covalent radii and 0.7 Å of both atoms' shortest: Ag–Ta 32.9 per nm² at 2.81–3.35 Å", "structure": {"cell_A": [[-3.118, 10.803, 0.0], [-7.796, -8.102, 0.0], [0.0, 0.0, 38.4]], "symbols": "Al Ta C Ta C Ta C Ta Al Ta C Ta C Ta C Ta Al Ta C Ta C Ta C Ta Al Ta C Ta C Ta C Ta Al Ta C Ta C Ta C Ta Al Ta C Ta C Ta C Ta Al Ta C Ta C Ta C Ta Al Ta C Ta C Ta C Ta Al Ta C Ta C Ta C Ta Al Ta C Ta C Ta C Ta Al Ta C Ta C Ta C Ta Al Ta C Ta C Ta C Ta Al Ta C Ta C Ta C Ta Sr Ag Ag Ag Ag Ag Sr Ag Ag Ag Ag Ag Sr Ag Ag Ag Ag Ag Sr Ag Ag Ag Ag Ag Sr Ag Ag Ag Ag Ag Sr Ag Ag Ag Ag Ag Sr Ag Ag Ag Ag Ag Sr Ag Ag Ag Ag Ag Sr Ag Ag Ag Ag Ag Sr Ag Ag Ag Ag Ag Sr Ag Ag Ag Ag Ag Sr Ag Ag Ag Ag Ag", "substrate_atoms": 104, "positions_from_the_learned_potential_A": [[-4.68, -4.51, 7.36], [-6.24, -5.4, 9.55], [-6.24, -3.6, 10.75], [-4.68, -4.5, 12.03], [-6.24, -5.4, 13.35], [-6.21, -3.6, 14.68], [-4.68, -4.48, 16.0], [-6.26, -5.42, 17.14], [-6.24, -1.8, 7.36], [-7.8, -2.7, 9.55], [-7.8, -0.9, 10.75], [-6.24, -1.8, 12.03], [-7.8, -2.71, 13.35], [-7.8, -0.91, 14.68], [-6.22, -1.8, 15.95], [-7.76, -2.73, 17.13], [-7.8, 0.9, 7.36], [-9.36, 0.0, 9.55], [-9.36, 1.8, 10.75], [-7.8, 0.9, 12.03], [-9.36, -0.01, 13.35], [-9.37, 1.79, 14.68], [-7.81, 0.89, 15.95], [-9.32, -0.04, 17.18], [-3.12, -1.8, 7.36], [-4.68, -2.7, 9.55], [-4.68, -0.9, 10.75], [-3.12, -1.8, 12.03], [-4.67, -2.7, 13.35], [-4.67, -0.9, 14.68], [-3.11, -1.79, 15.97], [-4.66, -2.65, 17.18], [-4.68, 0.9, 7.36], [-6.24, 0.0, 9.55], [-6.24, 1.8, 10.75], [-4.68, 0.9, 12.03], [-6.24, -0.0, 13.35], [-6.24, 1.8, 14.68], [-4.69, 0.91, 15.95], [-6.24, 0.0, 17.12], [-6.24, 3.6, 7.36], [-7.8, 2.7, 9.55], [-7.8, 4.5, 10.75], [-6.24, 3.6, 12.03], [-7.8, 2.7, 13.35], [-7.79, 4.51, 14.68], [-6.25, 3.6, 15.97], [-7.84, 2.69, 17.13], [-1.56, 0.9, 7.36], [-3.12, 0.0, 9.55], [-3.12, 1.8, 10.75], [-1.56, 0.9, 12.03], [-3.11, 0.0, 13.35], [-3.12, 1.82, 14.68], [-1.56, 0.91, 15.94], [-3.12, 0.04, 17.13], [-3.12, 3.6, 7.36], [-4.68, 2.7, 9.55], [-4.68, 4.5, 10.75], [-3.12, 3.6, 12.03], [-4.68, 2.7, 13.35], [-4.68, 4.5, 14.69], [-3.13, 3.59, 16.0], [-4.73, 2.69, 17.18], [-4.68, 6.3, 7.36], [-6.24, 5.41, 9.55], [-6.24, 7.2, 10.75], [-4.68, 6.3, 12.03], [-6.24, 5.4, 13.35], [-6.24, 7.2, 14.69], [-4.68, 6.3, 15.98], [-6.25, 5.4, 17.15], [-9.35, 3.6, 7.36], [-0.0, 0.0, 9.55], [-7.8, -6.3, 10.75], [-9.36, 3.6, 12.03], [-3.12, 10.8, 13.35], [-7.8, -6.3, 14.68], [-9.36, 3.59, 15.94], [-0.01, 0.03, 17.14], [-7.8, -4.51, 7.36], [-1.56, 2.7, 9.55], [-1.56, 4.5, 10.75], [-7.8, -4.5, 12.03], [-1.56, 2.7, 13.35], [-1.57, 4.5, 14.68], [-7.79, -4.5, 15.94], [-1.53, 2.7, 17.14], [-9.35, -1.8, 7.36], [-3.12, 5.41, 9.55], [-3.12, 7.2, 10.75], [-9.36, -1.8, 12.03], [-3.12, 5.4, 13.36], [-3.12, 7.2, 14.69], [-9.35, -1.81, 15.97], [-3.11, 5.39, 17.15], [-3.12, 9.0, 7.36], [-4.68, 8.11, 9.55], [-1.56, -0.9, 10.75], [-3.12, 9.0, 12.03], [-4.68, 8.1, 13.36], [-1.55, -0.91, 14.68], [-3.1, 9.0, 16.0], [-4.67, 8.11, 17.15], [-3.9, -2.25, 30.8], [-3.12, 0.9, 31.04], [-3.9, 9.46, 31.03], [-4.68, 0.45, 28.7], [-2.73, 2.47, 28.7], [-1.95, -0.22, 28.7], [-3.9, -2.25, 26.39], [-3.12, 0.9, 26.39], [-3.9, 9.45, 26.39], [-4.66, 0.42, 24.1], [-2.73, 2.43, 24.08], [-1.91, -0.25, 24.08], [-3.93, -2.22, 22.11], [-3.02, 0.77, 21.76], [-3.73, 9.41, 21.75], [-4.61, -0.33, 19.51], [-3.09, 2.14, 19.45], [-1.83, -0.88, 19.43], [-5.46, 3.16, 30.8], [-4.68, 6.3, 31.04], [-2.34, 4.06, 31.03], [-6.24, 5.85, 28.7], [-4.29, 7.88, 28.7], [-3.51, 5.18, 28.7], [-5.46, 3.15, 26.39], [-4.68, 6.3, 26.39], [-2.34, 4.05, 26.39], [-6.25, 5.89, 24.09], [-4.26, 7.87, 24.09], [-3.54, 5.15, 24.09], [-5.48, 3.11, 22.11], [-4.68, 6.3, 21.73], [-2.47, 3.92, 21.75], [-6.21, 7.02, 19.47], [-3.28, 7.25, 19.47], [-4.55, 4.61, 19.47], [-7.8, -6.3, 30.8], [-7.02, -3.15, 31.04], [-7.8, 5.41, 31.03], [-8.58, -3.6, 28.7], [-6.63, -1.58, 28.7], [-5.85, -4.28, 28.7], [-7.8, -6.3, 26.39], [-7.02, -3.15, 26.39], [-7.8, 5.4, 26.39], [-8.62, -3.62, 24.08], [-6.67, -1.57, 24.1], [-5.89, -4.26, 24.09], [-7.8, -6.3, 20.63], [-7.19, -3.18, 21.76], [-7.85, 5.58, 21.76], [-1.4, 4.7, 19.44], [-7.34, -1.24, 19.51], [-5.96, -3.79, 19.45], [-9.36, -0.9, 30.8], [-8.58, 2.25, 31.04], [-6.24, 0.01, 31.03], [-10.14, 1.8, 28.7], [-8.19, 3.82, 28.7], [-7.41, 1.13, 28.7], [-9.36, -0.9, 26.39], [-8.58, 2.25, 26.39], [-6.24, -0.0, 26.39], [-10.1, 1.83, 24.08], [-8.19, 3.88, 24.09], [-7.39, 1.16, 24.1], [-9.32, -0.9, 22.11], [-8.52, 2.41, 21.76], [-6.24, 0.0, 21.79], [-9.66, 1.65, 19.45], [-7.69, 4.26, 19.44], [-6.76, 1.58, 19.51]], "relaxed_positions_A": [[-4.68, -4.51, 7.36], [-6.24, -5.4, 9.55], [-6.24, -3.6, 10.75], [-4.68, -4.5, 12.03], [-6.24, -5.4, 13.35], [-6.23, -3.61, 14.69], [-4.69, -4.5, 16.0], [-6.25, -5.42, 17.14], [-6.24, -1.8, 7.36], [-7.8, -2.7, 9.55], [-7.8, -0.9, 10.75], [-6.24, -1.8, 12.03], [-7.8, -2.71, 13.35], [-7.8, -0.91, 14.69], [-6.23, -1.8, 15.98], [-7.78, -2.73, 17.15], [-7.8, 0.9, 7.36], [-9.36, 0.0, 9.55], [-9.36, 1.8, 10.75], [-7.8, 0.9, 12.03], [-9.36, -0.01, 13.35], [-9.37, 1.79, 14.69], [-7.81, 0.88, 15.98], [-9.35, -0.04, 17.16], [-3.12, -1.8, 7.36], [-4.68, -2.7, 9.55], [-4.68, -0.9, 10.75], [-3.12, -1.8, 12.03], [-4.68, -2.7, 13.35], [-4.68, -0.9, 14.69], [-3.12, -1.79, 15.98], [-4.67, -2.68, 17.16], [-4.68, 0.9, 7.36], [-6.24, 0.0, 9.55], [-6.24, 1.8, 10.75], [-4.68, 0.9, 12.03], [-6.24, -0.0, 13.35], [-6.25, 1.8, 14.69], [-4.69, 0.91, 15.97], [-6.24, -0.0, 17.14], [-6.24, 3.6, 7.36], [-7.8, 2.7, 9.55], [-7.8, 4.5, 10.75], [-6.24, 3.6, 12.03], [-7.8, 2.7, 13.35], [-7.8, 4.5, 14.69], [-6.26, 3.59, 15.98], [-7.84, 2.68, 17.15], [-1.56, 0.9, 7.36], [-3.12, 0.0, 9.55], [-3.12, 1.8, 10.75], [-1.56, 0.9, 12.03], [-3.12, -0.0, 13.35], [-3.13, 1.8, 14.69], [-1.56, 0.91, 15.96], [-3.11, 0.02, 17.14], [-3.12, 3.6, 7.36], [-4.68, 2.7, 9.55], [-4.68, 4.5, 10.75], [-3.12, 3.6, 12.03], [-4.68, 2.7, 13.35], [-4.68, 4.5, 14.7], [-3.13, 3.59, 16.0], [-4.72, 2.69, 17.16], [-4.68, 6.3, 7.36], [-6.24, 5.41, 9.55], [-6.24, 7.2, 10.75], [-4.68, 6.3, 12.03], [-6.24, 5.4, 13.35], [-6.24, 7.2, 14.7], [-4.68, 6.3, 15.99], [-6.25, 5.38, 17.15], [-9.35, 3.6, 7.36], [-0.0, 0.0, 9.55], [-7.8, -6.3, 10.75], [-9.36, 3.6, 12.03], [-3.12, 10.8, 13.35], [-7.8, -6.31, 14.68], [-9.37, 3.59, 15.96], [-0.02, 0.01, 17.14], [-7.8, -4.51, 7.36], [-1.56, 2.7, 9.55], [-1.56, 4.5, 10.75], [-7.8, -4.5, 12.03], [-1.56, 2.7, 13.34], [-1.57, 4.5, 14.69], [-7.79, -4.51, 15.96], [-1.55, 2.7, 17.14], [-9.35, -1.8, 7.36], [-3.12, 5.41, 9.55], [-3.12, 7.2, 10.75], [-9.36, -1.8, 12.03], [-3.12, 5.4, 13.35], [-3.12, 7.2, 14.7], [-9.35, -1.82, 15.98], [-3.11, 5.39, 17.15], [-3.12, 9.0, 7.36], [-4.68, 8.11, 9.55], [-1.56, -0.9, 10.75], [-3.12, 9.0, 12.03], [-4.68, 8.1, 13.35], [-1.56, -0.91, 14.69], [-3.12, 9.0, 16.0], [-4.69, 8.11, 17.15], [-3.9, -2.25, 30.84], [-3.13, 0.9, 31.08], [-3.9, 9.45, 31.07], [-4.68, 0.45, 28.74], [-2.73, 2.47, 28.74], [-1.95, -0.23, 28.74], [-3.9, -2.26, 26.44], [-3.12, 0.9, 26.44], [-3.9, 9.45, 26.44], [-4.67, 0.42, 24.14], [-2.73, 2.43, 24.14], [-1.91, -0.25, 24.12], [-3.93, -2.22, 22.12], [-3.0, 0.78, 21.79], [-3.71, 9.42, 21.79], [-4.62, -0.32, 19.54], [-3.1, 2.13, 19.47], [-1.84, -0.9, 19.47], [-5.46, 3.15, 30.84], [-4.69, 6.3, 31.08], [-2.35, 4.05, 31.07], [-6.24, 5.85, 28.74], [-4.29, 7.87, 28.74], [-3.51, 5.17, 28.74], [-5.46, 3.15, 26.44], [-4.68, 6.3, 26.44], [-2.34, 4.05, 26.44], [-6.25, 5.89, 24.12], [-4.25, 7.87, 24.12], [-3.54, 5.15, 24.12], [-5.48, 3.11, 22.13], [-4.69, 6.3, 21.77], [-2.45, 3.89, 21.79], [-6.21, 7.01, 19.49], [-3.3, 7.26, 19.49], [-4.55, 4.62, 19.49], [-7.8, -6.3, 30.84], [-7.02, -3.15, 31.08], [-7.8, 5.4, 31.07], [-8.58, -3.61, 28.74], [-6.63, -1.58, 28.74], [-5.85, -4.28, 28.74], [-7.8, -6.31, 26.44], [-7.02, -3.16, 26.44], [-7.8, 5.4, 26.44], [-8.62, -3.63, 24.12], [-6.67, -1.58, 24.13], [-5.89, -4.26, 24.12], [-7.81, -6.3, 20.65], [-7.2, -3.2, 21.79], [-7.88, 5.57, 21.79], [-1.43, 4.74, 19.47], [-7.32, -1.26, 19.54], [-5.97, -3.79, 19.47], [-9.36, -0.9, 30.84], [-8.58, 2.25, 31.08], [-6.24, 0.0, 31.07], [-10.14, 1.8, 28.74], [-8.19, 3.82, 28.74], [-7.41, 1.12, 28.74], [-9.36, -0.91, 26.44], [-8.58, 2.25, 26.44], [-6.24, -0.0, 26.44], [-10.1, 1.83, 24.12], [-8.19, 3.87, 24.13], [-7.39, 1.15, 24.12], [-9.32, -0.89, 22.13], [-8.54, 2.45, 21.79], [-6.23, -0.01, 21.82], [-9.66, 1.64, 19.47], [-7.67, 4.25, 19.47], [-6.79, 1.56, 19.55]], "largest_force_eV_per_A": 0.026}, "run_times": ["structure search with the learned potential PET-MAD and D3 (176 atoms): 199 s on 16 vCPUs (Intel Xeon).", "r²SCAN+rVV10 relaxation of a slab in our DFT code, 7 runs (72 to 176 atoms): 56 to 1,646 s each on 16 vCPUs (Intel Xeon).", "r²SCAN+rVV10 single point of a slab in our DFT code, 3 runs (176 atoms): 202 to 387 s each on 60 vCPUs (AMD EPYC, Intel Xeon).", "r²SCAN+rVV10 single point of a slab in our DFT code, 4 runs (72 to 104 atoms): 137 to 199 s each on 16 vCPUs (AMD EPYC, Intel Xeon)."]}